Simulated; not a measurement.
{"formula": "YAgTeS", "space_group": "P2_1", "property": "electric field gradients and quadrupole couplings", "method": {"name": "r²SCAN+rVV10", "program": "dft", "known_error": "In our tests on 74 crystals, 83 quadrupole couplings of various elements lay typically 10% from the measured ones, and within 25% four times in five, though small ones can be far off."}, "notes": ["The gradients are for atoms at rest. Vzz is the tensor's principal value of largest size. A coupling is the size of eQVzz/h, for the isotope's tabulated quadrupole moment Q (Stone, IAEA, INDC(NDS)-0833, 2021).", "Spin–orbit coupling is left out, which can move the gradients at and beside Te. In our tests it moved some heavy elements' by next to nothing, and Bi's in Bi₂Se₃ by over half.", "The remaining notes are on the crystal's structure and ground state.", "r²SCAN+rVV10 puts Cu's and Ag's filled d levels too high, so such a compound's gap is typically 0.6 to 1.1 eV too narrow, and can close."], "structure": {"cell": {"a": 4.334, "b": 6.839, "c": 6.831, "beta": 92.01}, "sites": [["Ag", "2a", 0.0036, 0, 0.2494], ["Y", "2a", 0.2254, 0.4734, 0.2917], ["Te", "2a", 0.2919, 0.1912, 0.944], ["S", "2a", 0.2567, 0.7821, 0.5474]], "relaxed_in": "r²SCAN+rVV10", "starting_structure": "a calculated one from the Open Quantum Materials Database"}, "values": {"sites": {"Ag": {"Vzz_1e21_V_per_m2": 5.46, "asymmetry": 0.4}, "Y": {"Vzz_1e21_V_per_m2": 2.2, "asymmetry": 0.62}, "Te": {"Vzz_1e21_V_per_m2": 12.2, "asymmetry": 0.66}, "S": {"Vzz_1e21_V_per_m2": 4.95, "asymmetry": 0.36, "Vzz_axis": "at 17° to its shortest bond (to Ag)", "isotope": "33S", "quadrupole_coupling_size_MHz": 8.31, "highest_NQR_line_MHz": 4.24}}}, "ground_state": {"method": "r²SCAN+rVV10", "program": "dft", "energy_above_hull_meV_per_atom": 92, "magnetic_order": "none"}, "notes_on_the_results": {"notes": ["By Löwdin's projections, S's p orbital along the axis of Vzz holds 1.60 electrons, and the two across it 1.64 each on average. These counts move charge from anions to cations, so they compare only between sites with like neighbours, and to about 0.03 electron. In our tests an imbalance of under 0.2 electron followed the gradient poorly."]}, "run_times": {"this_property": ["r²SCAN+rVV10 single point with electric field gradients (8 atoms, 192 k-points): 32 s on 4 vCPUs (Intel Xeon).", "r²SCAN+rVV10 single point (8 atoms, 192 k-points): 50 s on 4 vCPUs (Intel Xeon).", "Together these used 5.5 vCPU-minutes."]}}